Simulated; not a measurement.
{"formula": "NaSc3Cl8", "space_group": "R-3m", "property": "magnetic ground state among collinear orders", "method": {"name": "r²SCAN+rVV10", "program": "dft", "known_error": "On oxides and halides that come out as metals without a U in our tests, it told rightly whether a magnet has a net moment or is an antiferromagnet in 25 of 44, and gave moments to 32 of 38 that have no magnetic order. Its competing phases and elements may have used any of our builds. Put on one zero, their energies agreed within 0.13 meV per atom in nine of ten, but about one magnetic run in fifty ended in another state."}, "notes": ["The moments are spins alone, and a site's is that within a sphere whose radius is about 0.4 of its atom's shortest bond.", "Without a U, r²SCAN+rVV10 can turn an insulating oxide or halide with moments into a metal.", "r²SCAN+rVV10 can give a metal moments that are too large, or that the real one lacks, and can choose the wrong order."], "caution": "Some of these results are doubtful; see the notes after them.", "structure": {"cell": {"a": 7.428, "c": 17.766}, "sites": [["Na", "3a", 0, 0, 0], ["Sc", "9e", 0.5, 0, 0], ["Cl", "6c", 0, 0, 0.2504], ["Cl", "18h", 0.1591, 0.8409, 0.5856]], "relaxed_in": "r²SCAN+rVV10", "starting_structure": "a calculated one from the Alexandria database"}, "values": {"magnetic_order": "antiferromagnetic", "kind_of_order_is_decided_in_this_method": false, "net_moment_μB_per_formula_unit": 0.0, "site_moments_μB": {"Sc": [0.41, -0.41]}, "list_of_orders": [{"order": "parallel spins", "energy_meV_per_magnetic_atom": 0}, {"order": "the ground state's order (spins opposed in none of the Sc–Sc pairs at 3.71 Å and all at 6.30 Å)", "energy_meV_per_magnetic_atom": 0.2}, {"order": "spins opposed in 1/3 of the Sc–Sc pairs at 3.71 Å and 1/3 at 6.30 Å", "energy_meV_per_magnetic_atom": 24}, {"order": "spins opposed in 1/3 of the Sc–Sc pairs at 3.71 Å and 1/6 at 6.30 Å", "energy_meV_per_magnetic_atom": 25}]}, "ground_state": {"method": "r²SCAN+rVV10", "program": "dft", "energy_above_hull_meV_per_atom": 20}, "notes_on_the_results": {"notes": ["By their coarse meshes of k-points, the list's energies can be several meV off.", "The crystal's relaxation began in space group C2/m with 12 atoms in the primitive cell, and ended within 0.03 Å of the higher symmetry of space group R-3m.", "The magnetic order is undecided, since the lowest states are too close to rank with confidence. One of them has a net moment of 2.0 μB per formula unit, and the values are for another. Spins are parallel out to 3.71 Å, and opposed in all of the Sc–Sc pairs at 6.30 Å and in none at 6.43 Å. The spins form alternating (001) layers, 5.9 Å apart.", "This is the lowest state found from 14 collinear starts. The list's distances and energies, per Sc, are from rougher runs with fewer k-points, on the structure relaxed from parallel spins. With the two compared states relaxed and with the full k-points, this state lies 0.7 meV per Sc below parallel spins. The list leaves out further states, from +38 up."]}}